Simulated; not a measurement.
{"formula": "CaSi(BO3)2", "space_group": "R-3", "property": "point defect", "of": {"defect": "Si on B's site"}, "method": {"name": "DD-RSH-CAM supercell at one k-point, with the atoms held where r²SCAN left them after a search in PBEsol, and corrected for its size", "program": "VASP 6.6.1, with our DFT code for the band gap and the permittivities, and pydefect 0.10.1 for the correction"}, "notes": ["Charges from +1 to −1 were calculated, in a supercell of 110 atoms whose images lie 10.6 Å apart. There, at one mean-value k-point, away from Γ, VASP relaxed ten defect structures with PBEsol, and then, with r²SCAN, the best at each charge that the defect held. A relaxation stops, often at its first step in the second functional, once it is predicted to gain under 4 meV more in the first or 8 meV in the second, and that gain is counted. One that runs out of steps may have up to 50 meV left. The size correction (after Kumagai and Oba) uses a static permittivity of 7.3 to 9.0 by axis.", "Only the nearest neighbours are listed, so longer bonds may be left out.", "In our tests on nine oxides of Zn, Cd or main-group metals, DD-RSH-CAM's gap was always wider than the measured one, by 0.7 eV on average. So this gap may be too wide, and levels may lie nearer one edge or both than is given.", "The remaining notes are on the crystal's structure and ground state.", "The gap in r²SCAN is typically 20 to 30% too narrow, by our tests."], "caution": "Some of these results are doubtful; see the notes after them.", "values": {"host_band_gap_eV": 10.26, "stable_charges": [1, -1], "transition_levels": [{"charges": "+1/-1", "above_valence_band_eV": 7.41, "below_conduction_band_eV": 2.85}]}, "structure": {"cell": {"a": 4.616, "c": 15.314}, "sites": [["Ca", "3a", 0, 0, 0], ["Si", "3b", 0, 0, 0.5], ["B", "6c", 0, 0, 0.2307], ["O", "18f", 0.0102, 0.4048, 0.9016]], "relaxed_in": "r²SCAN", "starting_structure": "a calculated one from the Open Quantum Materials Database"}, "ground_state": {"method": "r²SCAN", "program": "our DFT code", "energy_above_hull_meV_per_atom": 68, "magnetic_order": "none"}, "notes_on_the_results": {"notes": ["VASP then ran DD-RSH-CAM on three of the defect's structures and on the perfect cell, with the atoms held. Those are the states that were stable in r²SCAN or might become so, and the hybrid hasn't tested any other charge. The valence-band top is the perfect cell's highest level, moved by r²SCAN's step from its k-point to the true top, and the gap of 10.3 eV is DD-RSH-CAM's by our DFT code. DD-RSH-CAM's share of exact exchange falls from 100% at short range to 34% at long range, which is the inverse of the crystal's electronic permittivity, and is half way between at 0.3 Å.", "As the Fermi level rises through the gap, the defect's charge goes from +1 to −1. (+1/−1) lies 7.41 eV above the valence-band top and 2.85 eV below the conduction-band bottom. It takes more than one electron at once (negative U), and there the charge 0 lies 0.21 eV higher.", "Counting from the valence-band top, the study from r²SCAN's energies, in HSE06's gap of 7.9 eV, has (+1/−1) at 5.84 eV. That puts (+1/−1) 2.01 eV below HSE06's conduction-band bottom.", "At a charge of +1, it has 5 O at 1.66 to 2.00 Å, where B had 3 O at 1.37 Å, and lies 0.6 Å off the site. At a charge of −1, it has 3 O at 1.66 Å, where B had 3 O at 1.37 Å, and lies 0.6 Å off the site.", "At a charge of 0, DD-RSH-CAM leaves a force of 0.7 eV/Å, net of any in the perfect cell, on an atom of a localised state that misses being stable by 0.21 eV, so that state might gain up to some tenths of an eV by relaxing."], "on_the_method": {"known_error": "This sort of defect wasn't checked systematically, but donors' levels deeper than 0.1 eV were 0.4 eV from measured ones on average, and anion vacancies' 0.2 eV."}}, "run_times": {"this_property": ["Our DFT code, r²SCAN DFPT permittivity and Born charges with their ground state (10 atoms, 100 k-points, further k-points of its own for the field's response): 7 s on 16 vCPUs (Intel Xeon).", "Our DFT code, RPA@r²SCAN dielectric matrix at one q-point with its ground state (10 atoms, 9 k-points, 846 empty bands, 150 eV screening cutoff): 16 s on 4 vCPUs (Intel Xeon).", "Our DFT code, DD-RSH-CAM single point (10 atoms, 4×4×4 k-mesh): 10 s on 16 vCPUs (Intel Xeon).", "Our DFT code, DD-RSH-CAM's screened stand-in single point with band energies (10 atoms, 4×4×4 k-mesh, bands at 2 k-points): 19 s on 16 vCPUs (Intel Xeon).", "Our DFT code, r²SCAN single point (10 atoms, 100 k-points): 5 s on 4 vCPUs (AMD EPYC).", "Our DFT code, HSE06 single point with band energies (10 atoms, 4×4×4 k-mesh, bands at 2 k-points): 29 s on 16 vCPUs (AMD EPYC).", "Our DFT code, r²SCAN single point with band energies (10 atoms, 200 k-points, bands at 4 k-points): 9 s on 4 vCPUs (AMD EPYC).", "Our DFT code, r²SCAN DFPT Γ-point phonons, permittivity and Born charges with their ground state (10 atoms, 100 k-points, further k-points of its own for the field's response): 13 s on 16 vCPUs (AMD EPYC).", "pydefect, finite-size charge corrections, 11 runs: 2 to 3 s each on 4 vCPUs, summing to 28 s.", "Its runs, timed or not, include those on the perfect crystal, and the semilocal search for the defect's structures."]}}